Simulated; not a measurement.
{"title": "an adsorbed AlCl taking Cl from the terrace, and leaving as AlCl₂, on Al(111) with 4 Cl on the cell's terrace", "sort": "a metal adatom's uptake of a ligand, and its desorption", "process": "chemical etching, by neutral molecules or atoms in a vacuum, with no ions, light or solvent", "equation": "*AlCl + *Cl → AlCl₂(g)", "notation": "A star marks an atom or group that is bound to the metal, and (g) one molecule in the gas. The adatom is written with every ligand that touches it, whether or not that also touches the terrace.", "surface": "Al(111), with one Al adatom as *AlCl, and 4 further Cl on the terrace in each cell (3.6 per nm²). A learned potential relaxed 240 arrangements, and DFT 3 of the lowest that have just those ligands on the adatom, a further Cl near it and a whole terrace. The lowest that kept those ligands and the terrace in DFT began the search for paths. But the energies count from a form that r²SCAN+rVV10 puts about 0.10 eV lower. It came from a later check, which compared the minima that DFT had already met with any new ones that a learned potential proposed and DFT relaxed, with the further Cl at any distance. Another may be lower still.", "series": [{"series": "A metal's adatom takes a ligand from the terrace and desorbs (the element that it takes: Cl; the atoms of that element that it already has: 1; its other ligands, which are O atoms: 0; the atoms of that element on the cell's terrace: 4)", "what_changes": "the metal and its face", "here": "Al on Al(111)"}, {"series": "A metal's adatom takes a ligand from the terrace and desorbs (the metal and its face: Al on Al(111); the atoms of that element that it already has: 1; its other ligands, which are O atoms: 0; the atoms of that element on the cell's terrace: 4)", "what_changes": "the element that it takes", "here": "Cl"}, {"series": "A metal's adatom takes a ligand from the terrace and desorbs (the metal and its face: Al on Al(111); the element that it takes: Cl; its other ligands, which are O atoms: 0; the atoms of that element on the cell's terrace: 4)", "what_changes": "the atoms of that element that it already has", "here": 1}, {"series": "A metal's adatom takes a ligand from the terrace and desorbs (the metal and its face: Al on Al(111); the element that it takes: Cl; the atoms of that element that it already has: 1; its other ligands, which are O atoms: 0)", "what_changes": "the atoms of that element on the cell's terrace", "here": 4}], "method": {"slab": "The slab was cut from the bulk crystal, with 4 atomic layers. The lowest 2 are held at the bulk's places. For this record DFT relaxed all but the 32 held atoms of the slab's 70 (Al₆₅Cl₅), in a periodic cell of 11.28 by 11.28 Å at 120° (1.10 nm²) that is 25 Å high.", "dft": "Plane-wave PAW DFT, with a cutoff of 510 eV (around which the plane waves fade out), a 3×3 mesh of k-points centred on Γ, Gaussian smearing of 0.2 eV and a dipole correction. Each gas is one molecule in a box, at the same cutoff. Structures were converged on r²SCAN+rVV10's own forces, to 0.03 eV/Å unless a doubt says otherwise, by our optimiser, in which a learned potential only chooses the next point. Each energy is then a single point with a search for lower electronic states, magnetic ones included. The values in rev-vdW-DF2 and RPBE are such single points on r²SCAN+rVV10's structures, and not those methods' own minima or saddles. RPBE has no dispersion term, so can put a state that dispersion binds, as it does a large adsorbed molecule, far too high.", "search": "Paths were searched with the potential PET-MAD (PET-MAD-S 1.6, learned from r²SCAN without spin), with D3(BJ) added. From 8 choices of reacting atoms it relaxed 424 poses with the bonds half made, tried to climb from 15 of them to saddles, and drove the bonds from 40 other starts, and found 42 paths, repeats included. The choices were of these sorts: with Cl pulled along the terrace; with Cl pulled off the terrace. 6 of the lowest paths were then tried in DFT. The record gives the lowest, preferring those without side reactions. Each saddle has a negative curvature in DFT, and was followed down on both sides. A lower path, or another reaction altogether, may exist. Beside those counts, a second search from 54 new starts, with another learned potential, offered DFT two further paths. The path that is given came from it.", "zero_point_terms": "They are harmonic, from the vibrations of 8 atoms at and around the reacting bonds, with all the others held.", "warnings": "The optimiser's points go through the program's interface for dynamics, which can warn of a trajectory's energy whenever the search jumps to an unrelated structure. A real change of electronic state at a given structure shows against its single point, and is then listed as a doubt."}, "known_errors": ["This sort of step hasn't been checked against measurements. In a related check of 14 measured bonds of H, O, Cl and I atoms to metals, r²SCAN+rVV10 overbound by a mean 12% (28% in the four with a halogen), where RPBE erred by 5%.", "In 25 such steps whose site and path were searched again, from other seeds and harder, the barrier moved by a mean 0.09 eV (16%). It fell by 0.1 to 0.2 eV in four, and rose by 0.1 to 0.5 eV in six. ", "Energies are electronic ones, extrapolated to no smearing, with no zero-point, thermal or entropy terms and no spin–orbit coupling. They hold for this slab and coverage, and the slab's size wasn't varied for this case.", "The adatom stands for one that a step edge, an ion or earlier etching has supplied, and the cost of making it isn't included. Real metals often etch through a thicker reacted layer, or as dimers and trimers, which weren't calculated."], "doubts": ["The leaving molecule has an open shell, for which semilocal DFT without spin–orbit coupling is less sure. That bears only on the energies to the gas.", "Some of these results are doubtful; see the notes after them."], "reacting_bonds": {"mechanism_searched": "The adatom binds one more Cl, which may also stay bound to the terrace. The path ends at the adsorbed AlCl₂, if that has a minimum, and the desorption is then given only as an energy.", "bonds_to_form": ["Al65–Cl68"], "bonds_free_to_break_or_stay": ["Al63–Cl68"]}, "outcome": "Two saddles were found on the path. The step's largest rise is from the path's end to the products apart. Another ligand's bond also changes on the way, so the path isn't that of this uptake alone. At the path's end the new ligand is on 1 terrace atom.", "values": [{"quantity": "barrier, with further reactions", "definition": "The energy of saddle 1 less that of the path's start. It's the path's largest rise from a minimum to a later saddle. It isn't that of the equation as written, since other bonds have changed too (in the path's start, Al65–Cl67 formed).", "eV": {"r²SCAN+rVV10": 0.42, "rev-vdW-DF2": 0.36, "RPBE": 0.36}, "agreement": "The slab's 2 methods with dispersion span 0.06 eV, or 14% of r²SCAN+rVV10's value.", "zero_point_term_to_add_eV": {"r²SCAN+rVV10": -0.01}}, {"quantity": "reverse barrier, on a path with further reactions", "definition": "The energy of saddle 1 less that of the path's end. It's the largest such rise on the way back from the path's end, from a minimum that has the new bond, and before any clearly lower one that lacks it.", "eV": {"r²SCAN+rVV10": 0.53, "rev-vdW-DF2": 0.45, "RPBE": 0.49}, "agreement": "The slab's 2 methods with dispersion span 0.08 eV, or 15% of r²SCAN+rVV10's value.", "zero_point_term_to_add_eV": {"r²SCAN+rVV10": -0.02}}, {"quantity": "largest rise", "definition": "Each method's own largest rise from one state to a later one, between the reactants and the products, among the states that it calculated. In r²SCAN+rVV10 it's from the path's end to the products apart.", "eV": {"r²SCAN+rVV10": 2.19, "rev-vdW-DF2": 2.13, "RPBE": 1.44}, "agreement": "The slab's 2 methods with dispersion span 0.06 eV, or 3% of r²SCAN+rVV10's value.", "zero_point_term_to_add_eV": {"r²SCAN+rVV10": -0.03}}, {"quantity": "reaction energy", "definition": "The energy of the products apart less that of the surface before the step. It's negative where the step releases energy. The surface after is the lowest of 6 relaxed forms.", "eV": {"r²SCAN+rVV10": 1.69, "rev-vdW-DF2": 1.69, "RPBE": 0.99}, "agreement": "The slab's 2 methods with dispersion agree on the sign, and span 0.00 eV, or 0% of r²SCAN+rVV10's value. RPBE, without dispersion, has the same sign as r²SCAN+rVV10.", "zero_point_term_to_add_eV": {"r²SCAN+rVV10": -0.02}}, {"quantity": "reaction energy before anything leaves", "definition": "The energy of the path's end less that of the surface before the step. The path's end may not be the adsorbed product's lowest form.", "eV": {"r²SCAN+rVV10": -0.5, "rev-vdW-DF2": -0.43, "RPBE": -0.46}, "agreement": "The slab's 2 methods with dispersion agree on the sign, and span 0.07 eV, or 14% of r²SCAN+rVV10's value. RPBE, without dispersion, has the same sign as r²SCAN+rVV10.", "zero_point_term_to_add_eV": {"r²SCAN+rVV10": 0.01}}, {"quantity": "desorption energy of what leaves", "definition": "The energy of the products apart less that of the path's end. It includes the surface's relaxation afterwards, and no barrier to it was searched for. The path's end may not be the adsorbed product's lowest form.", "eV": {"r²SCAN+rVV10": 2.19, "rev-vdW-DF2": 2.13, "RPBE": 1.44}, "agreement": "The slab's 2 methods with dispersion agree on the sign, and span 0.06 eV, or 3% of r²SCAN+rVV10's value. RPBE, without dispersion, has the same sign as r²SCAN+rVV10.", "zero_point_term_to_add_eV": {"r²SCAN+rVV10": -0.03}}], "notes": ["In the surface after the step the other adsorbed Cl atoms are in the lowest arrangement that was relaxed for this record, so the energies to the gas include their rearranging.", "A separate search found no form of the adsorbed product that lies more than 0.05 eV below the path's end in r²SCAN+rVV10.", "The first search's path had its top at +0.04 eV from the surface before the step in r²SCAN+rVV10, and a saddle at which none of the step's bonds was clearly changing. So the search was repeated from another seed. That gave a path whose saddles and end reach +0.10 eV, and whose reaction energy, with any further reactions, is +1.78 eV. It was less sound or not clearly better, so this record gives the first. The first's reaction energy is +1.69 eV."], "states": {"about": "All of these are r²SCAN+rVV10's, unless a key names another method. An atom's number is its place in the cell, and a bonded neighbour is any atom within about 1.3 times the sum of the covalent radii, which at a saddle can be a mere contact. Energies count from the surface before the step, with any arriving gas far away. An imaginary wavenumber is from DFT's curvature along a direction that the optimiser's model gave, so its size is a lower limit. Bader's charges are left out where their basins were doubtful, and on a slab with covalent bonds between like atoms, where their signs can mislead. Löwdin's are on another scale, and are too positive by the electrons that their orbitals miss, as their mean shows. Atoms' moments are Hirshfeld's. Where a molecule has no bound empty level, its LUMO is a state of its box. The dipole is the whole cell's, and is positive where its positive end is on top.", "in_order": [{"state": "the surface before the step", "is": "a minimum", "energy_eV": 0.0, "lengths_Å": {"Al65–Cl68": 3.83, "Al63–Cl68": 2.51}, "bonded_neighbours_Å": {"Al63": "Cl68 2.51, 9 Al at 2.79 to 2.94", "Al65": "Cl66 2.08, Al53 2.63, Al56 2.63, Al52 2.67", "Cl68": "Al51 2.36, Al63 2.51"}, "loewdin_charges_e": {"Al63": 0.19, "Al65": 0.5, "Cl68": -0.17, "mean of all atoms": 0.05}, "work_function_eV": 5.57, "dipole_e_Å": -0.92}, {"state": "the path's start", "is": "a minimum", "energy_eV": -0.38, "lengths_Å": {"Al65–Cl68": 5.47, "Al63–Cl68": 2.48}, "bonded_neighbours_Å": {"Al63": "Cl68 2.48, 9 Al at 2.80 to 2.91", "Al65": "Cl66 2.09, Cl67 2.24, Al53 2.62, Al57 2.64, Al58 3.06", "Cl68": "Al51 2.39, Al63 2.48"}, "loewdin_charges_e": {"Al63": 0.19, "Al65": 0.61, "Cl68": -0.19, "mean of all atoms": 0.05}, "work_function_eV": 5.36, "dipole_e_Å": -0.79, "other_bonds_since_the_reactants": "Al57–Al65, Al58–Al65 and Al65–Cl67 formed, and Al52–Al65 and Al56–Al65 parted"}, {"state": "saddle 1", "is": "a saddle", "energy_eV": 0.04, "lengths_Å": {"Al65–Cl68": 4.6, "Al63–Cl68": 2.48}, "angles_deg": {"Al63–Cl68–Al65": 104}, "imaginary_wavenumber_per_cm": 50, "bonded_neighbours_Å": {"Al63": "Cl68 2.48, 9 Al at 2.79 to 2.94", "Al65": "Cl66 2.08, Al53 2.57, Al56 2.63, Al57 2.83", "Cl68": "Al51 2.36, Al63 2.48"}, "loewdin_charges_e": {"Al63": 0.2, "Al65": 0.51, "Cl68": -0.17, "mean of all atoms": 0.05}, "work_function_eV": 5.57, "dipole_e_Å": -0.91, "other_bonds_since_the_reactants": "Al57–Al65 formed, and Al52–Al65 parted"}, {"state": "intermediate 1", "is": "a minimum", "energy_eV": 0.0, "lengths_Å": {"Al65–Cl68": 3.86, "Al63–Cl68": 2.51}}, {"state": "saddle 2", "is": "a saddle", "energy_eV": 0.0, "lengths_Å": {"Al65–Cl68": 3.76, "Al63–Cl68": 2.74}, "angles_deg": {"Al63–Cl68–Al65": 93}, "imaginary_wavenumber_per_cm": 48, "bonded_neighbours_Å": {"Al63": "Cl68 2.74, 9 Al at 2.78 to 2.91", "Al65": "Cl66 2.08, Al53 2.63, Al56 2.64, Al52 2.65", "Cl68": "Al51 2.28, Al63 2.74"}, "loewdin_charges_e": {"Al63": 0.16, "Al65": 0.51, "Cl68": -0.19, "mean of all atoms": 0.05}, "work_function_eV": 5.61, "dipole_e_Å": -0.95}, {"state": "the path's end", "is": "a minimum", "energy_eV": -0.5, "lengths_Å": {"Al65–Cl68": 2.23, "Al63–Cl68": 3.77}, "bonded_neighbours_Å": {"Al63": "9 Al at 2.77 to 2.85", "Al65": "Cl66 2.09, Cl68 2.23, Al52 2.64, Al56 2.65, Al51 3.03", "Cl68": "Al65 2.23, Al51 2.49"}, "loewdin_charges_e": {"Al63": 0.09, "Al65": 0.62, "Cl68": -0.16, "mean of all atoms": 0.05}, "work_function_eV": 5.54, "dipole_e_Å": -0.91, "other_bonds_since_the_reactants": "Al51–Al65 formed, and Al53–Al65 parted"}, {"state": "the surface after the step", "is": "a minimum", "bonded_neighbours_Å": {"Al63": "9 Al at 2.79 to 2.86"}, "loewdin_charges_e": {"Al63": 0.08, "mean of all atoms": 0.05}, "work_function_eV": 5.34, "dipole_e_Å": -0.79}, {"state": "the leaving gas", "is": "a molecule of AlCl₂", "lengths_Å": {"Al65–Cl68": 2.1}, "bonded_neighbours_Å": {"Al65": "Cl68 2.10, Cl66 2.10", "Cl68": "Al65 2.10"}, "bader_charges_e": {"Al65": 1.65, "Cl68": -0.82}, "loewdin_charges_e": {"Al65": 0.74, "Cl68": -0.28, "mean of all atoms": 0.06}, "moments_muB": {"molecule": 1.0, "Al65": 0.79}, "homo_lumo_gap_eV": {"r²SCAN+rVV10": 2.35}}]}, "structures": {"about": "Positions in Å of the reacting groups and the atoms that hold them, with the vacuum along +z. The minima and saddles are r²SCAN+rVV10's. The slab is periodic in its plane, so two bonded atoms may be printed a cell apart.", "the path's start": "Al51 2.82 1.64 12.98; Al52 1.40 4.14 12.80; Al53 2.74 6.53 12.92; Al56 4.21 4.07 12.85; Al57 5.69 6.47 12.84; Al58 4.25 8.97 13.07; Al63 0.00 1.64 12.97; Al65 4.26 6.65 15.05; Cl66 4.30 5.42 16.74; Cl67 4.31 8.82 15.57; Cl68 1.48 1.54 14.96", "saddle 1": "Al51 2.84 1.59 12.98; Al52 1.48 4.19 12.89; Al53 2.70 6.65 12.83; Al56 4.27 3.94 12.82; Al57 5.61 6.43 12.90; Al58 4.25 8.97 13.20; Al63 0.03 1.66 12.97; Al65 3.79 5.52 14.87; Cl66 3.79 5.26 16.93; Cl67 4.21 8.92 15.39; Cl68 1.52 1.52 14.94", "saddle 2": "Al51 2.84 1.63 13.03; Al52 1.35 4.10 12.86; Al53 2.81 6.58 12.87; Al56 4.28 4.04 12.86; Al57 5.65 6.49 12.82; Al58 4.25 8.97 13.19; Al63 -0.01 1.64 12.89; Al65 2.85 4.91 14.90; Cl66 2.83 4.84 16.98; Cl67 4.24 8.92 15.36; Cl68 1.71 1.32 14.99", "the path's end": "Al51 2.80 1.59 13.06; Al52 1.34 4.10 12.90; Al53 2.81 6.51 12.86; Al56 4.28 4.08 12.90; Al57 5.65 6.52 12.82; Al58 4.23 8.95 13.20; Al63 -0.02 1.63 12.80; Al65 2.81 3.84 15.08; Cl66 2.88 5.02 16.81; Cl67 4.26 8.99 15.36; Cl68 2.57 1.67 15.54"}, "notes_on_the_results": {"doubts": ["Another form of this site took a further ligand with no barrier as DFT relaxed it, and ended 0.49 eV below the one from which the first paths were sought.", "By the path's start, Al65–Cl67 formed too. The equation doesn't show that, and the energies include it.", "At saddle 1 none of the step's own bonds is clearly forming or breaking: each is either well beyond a bond's length or little changed by the unstable mode, in which Al65 moves most. So it's either a very loose saddle or that of another motion on the way, such as a group's turning. Values that rest on it are this path's, and a better path may lie lower."]}, "run_times": ["search for an adatom's site with the learned potential PET-MAD and D3(BJ), 2 runs (70 atoms): 595 to 764 s each on 16 vCPUs (AMD EPYC).", "r²SCAN+rVV10 relaxation, with the learned potential PET-MAD choosing the steps, 24 runs (67 to 70 atoms): 38 to 300 s each on 16 vCPUs (AMD EPYC, AMD EPYC 9755, Intel Xeon, Intel Xeon 6975P-C).", "r²SCAN+rVV10 single point, with a search for lower electronic states, 32 runs (67 to 70 atoms): 73 to 515 s each on 16 vCPUs (AMD EPYC, AMD EPYC 9755, Intel Xeon, Intel Xeon 6975P-C).", "r²SCAN+rVV10 relaxations of a molecule in the DFT code, from several shapes and spins (3 atoms): 204 s on 8 vCPUs (AMD EPYC).", "starts for a second search with the learned potential PET-MAD and D3(BJ), 3 runs (70 atoms): 262 to 377 s each on 8 vCPUs (AMD EPYC, Intel Xeon).", "searches for saddles and their ends with a learned potential, and not DFT, 3 runs (70 atoms): 25 to 34 s each on one shared H100.", "single points on a second search's paths with the learned potential PET-MAD and D3(BJ), 3 runs (70 atoms): 50 to 84 s each on 4 vCPUs (AMD EPYC, Intel Xeon).", "search for the step's paths with the learned potential PET-MAD and D3(BJ), 3 runs (70 atoms): 763 to 2,448 s each on 16 vCPUs (AMD EPYC, Intel Xeon).", "r²SCAN+rVV10 search for saddles and their ends in the DFT code, with the learned potential PET-MAD choosing the steps, 2 runs (70 atoms): 1,250 to 5,556 s each on 16 vCPUs (AMD EPYC, Intel Xeon).", "relaxations with the learned potential PET-MAD and D3(BJ) (67 atoms): 532 s on 8 vCPUs (AMD EPYC).", "r²SCAN+rVV10 relaxation of a molecule in the DFT code, with the learned potential PET-MAD choosing the steps, 3 runs (3 atoms): 32 to 121 s each on 8 vCPUs (AMD EPYC, Intel Xeon).", "r²SCAN+rVV10 single point of a molecule in the DFT code, with a search for lower electronic states, 3 runs (3 atoms): 32 to 88 s each on 8 vCPUs (AMD EPYC, Intel Xeon).", "rev-vdW-DF2 single point of a molecule in the DFT code, with a search for lower electronic states, 2 runs (3 atoms): 29 to 73 s each on 8 vCPUs (Intel Xeon).", "RPBE single point of a molecule in the DFT code, with a search for lower electronic states, 2 runs (3 atoms): 18 to 34 s each on 8 vCPUs (Intel Xeon).", "rev-vdW-DF2 single point, with a search for lower electronic states, 3 runs (70 atoms): 109 to 149 s each on 16 vCPUs (AMD EPYC 9755, Intel Xeon).", "RPBE single point, with a search for lower electronic states, 3 runs (70 atoms): 93 to 123 s each on 16 vCPUs (AMD EPYC 9755, Intel Xeon).", "rev-vdW-DF2 single points on 5 structures in the DFT code, with a search for lower electronic states (70 atoms): 338 s on 16 vCPUs (AMD EPYC 9R45).", "RPBE single points on 5 structures in the DFT code, with a search for lower electronic states (70 atoms): 480 s on 16 vCPUs (Intel Xeon).", "r²SCAN+rVV10 force constants by finite differences in the DFT code, 10 runs (67 to 70 atoms): 476 to 2,423 s each on 16 vCPUs (AMD EPYC, AMD EPYC 9755, Intel Xeon).", "r²SCAN+rVV10 force constants by finite differences in the DFT code, 2 runs (3 atoms): 115 to 264 s each on 8 vCPUs (Intel Xeon).", "rev-vdW-DF2 single points on 3 structures in the DFT code, with a search for lower electronic states (70 atoms): 191 s on 16 vCPUs (AMD EPYC).", "RPBE single points on 3 structures in the DFT code, with a search for lower electronic states (70 atoms): 457 s on 16 vCPUs (AMD EPYC 9755)."]}